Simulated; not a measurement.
{"formula": "Sb2Te3", "space_group": "R-3m", "property": "point defect", "of": {"defect": "V on Sb's site"}, "method": {"name": "DD-RSH-CAM supercell at one k-point, with the atoms relaxed from where r²SCAN+rVV10 left them after a search in PBEsol, and corrected for its size, with r²SCAN+rVV10's changes of energy in a larger supercell of 95 atoms", "program": "VASP 6.6.1, with our DFT code for the band gap and the permittivities, and pydefect 0.10.1 for the correction", "known_error": "Only four levels of V to Ni in semiconductors were checked, which were 0.5 eV from measured ones on average and up to 1.2; those tests had no larger supercell and no relaxation in the hybrid."}, "notes": ["Those differ slightly, which adds to the error of any difference between the runs, and can by itself fail a check.", "Where V has a partly filled d or f shell, its levels are less sure, since its starting structures and spins are r²SCAN's, and a hybrid too can misplace such a shell.", "Only the nearest neighbours are listed, so longer bonds may be left out.", "The remaining notes are on the crystal's structure and ground state.", "The ground state's two gaps alone don't show whether spin–orbit coupling has inverted the bands.", "Without spin–orbit coupling, a narrow gap in r²SCAN+rVV10 of a compound of Sb, Te, Hg or Tl can be too wide as well as too narrow.", "With spin–orbit coupling a gap in r²SCAN+rVV10 is usually too narrow, unless the bands are inverted, so it needn't be nearer the real one than the gap without."], "caution": "Some of these results are doubtful; see the notes after them.", "values": {"host_band_gap_eV": 0.3, "stable_charges": [0, -1], "further_charges_may_be_stable": true, "transition_levels": [{"charges": "0/-1", "above_valence_band_eV": null, "below_conduction_band_eV": null}]}, "structure": {"cell": {"a": 4.284, "c": 30.999}, "sites": [["Sb", "6c", 0, 0, 0.3971], ["Te", "3a", 0, 0, 0], ["Te", "6c", 0, 0, 0.2148]], "relaxed_in": "r²SCAN+rVV10", "starting_structure": "a measured one from the Crystallography Open Database"}, "ground_state": {"method": "r²SCAN+rVV10", "program": "our DFT code", "energy_above_hull_meV_per_atom": 0, "magnetic_order": "none"}, "notes_on_the_results": {"notes": ["Charges from +2 to −2 were calculated, in a supercell of 50 atoms whose images lie 11.3 Å apart. There, at one mean-value k-point, away from Γ, VASP relaxed 31 defect structures with PBEsol, and then, with r²SCAN+rVV10, the best at each charge that the defect held. A relaxation stops, often at its first step in the second functional, once it is predicted to gain under 4 meV more in the first or 8 meV in the second, and that gain is counted. One that runs out of steps may have up to 50 meV left. The size correction (after Kumagai and Oba) uses a static permittivity of 26 to over 200 by axis, from our DFT code's perturbation theory with r²SCAN. That functional gives this crystal a direct gap of only 0.31 eV, so the permittivity is a rough one, from a coarse k-mesh that avoids the points of high symmetry.", "VASP then relaxed the perfect cell and five of the defect's structures in DD-RSH-CAM, on the same lattice but without dispersion forces. The perfect cell's atoms moved by up to 0.05 Å, which gained 0.08 eV, and the defect's structures were given the same moves beforehand. The valence-band top is the perfect cell's highest level, moved by r²SCAN's step from its k-point to the true top. The gap of 0.30 eV is DD-RSH-CAM's by our DFT code on r²SCAN's structure, plus the 0.01 eV by which relaxing widened it at the cell's k-point. These values leave out spin–orbit coupling, which narrows the ground state's gap by 0.20 eV. DD-RSH-CAM's share of exact exchange falls from 100% at short range to 3% at long range, which is the inverse of the crystal's electronic permittivity, and is half way between at 0.4 Å.", "With r²SCAN+rVV10, VASP also relaxed the states that are stable or nearly so in a larger supercell, of 95 atoms whose images lie 14.9 Å apart, and corrected them likewise. That changed their energies by +0.07 eV at +1, −0.03 eV at 0 and −0.11 eV at −1. DD-RSH-CAM wasn't run in that cell, and its energies at those charges are given the same changes.", "As the Fermi level rises through the gap, the defect's charge goes from 0 to −1. (0/−1) isn't settled: at a charge of 0, a further hole may well be held like the one before it, but this method can't show by how much. It isn't known whether the defect can turn positive.", "Counting from the valence-band top, the study from r²SCAN+rVV10's energies, in HSE06's gap of 0.4 eV, has (0/−1) not settled.", "At a charge of −1, with three unpaired electrons and 91% of the atoms' spin on one V, it has 6 Te at 2.92 to 2.96 Å, where Sb had 6 Te at 2.98 to 3.15 Å.", "In DD-RSH-CAM some of the charge is in a band at a charge of +2, +1, 0 and −2, so those are left out.", "The defect's own relaxation in DD-RSH-CAM gained 0.10 eV at −1.", "These further numbers aren't settled. A state at a charge of 0 isn't counted, since some of the charge is in a band. If it is counted, then by DD-RSH-CAM's own states, at +2, +1, 0, −1 and −2, (0/−1) lies 0.26 eV inside the valence band. The energy of so spread a hole depends on the cell. At its one k-point, the perfect crystal's highest filled level lies 0.29 eV below the valence-band top, and the hole gains up to 0.05 eV by exchange with itself.", "The remaining notes are on the crystal's structure and ground state.", "Learned potentials relaxed some other structures of this formula and put them higher, and DFT didn't calculate them, so one may still be lower."]}, "run_times": {"this_property": ["Our DFT code, r²SCAN DFPT permittivity and Born charges with their ground state (5 atoms, 338 k-points, further k-points of its own for the field's response): 1.8 min on 16 vCPUs (Intel Xeon).", "Our DFT code, RPA@r²SCAN dielectric matrix at one q-point with its ground state (5 atoms, 4 k-points, 685 empty bands, 150 eV screening cutoff): 7 s on 16 vCPUs (AMD EPYC).", "Our DFT code, DD-RSH-CAM single point (5 atoms, 100 k-points): 27 s on 16 vCPUs (AMD EPYC).", "Our DFT code, DD-RSH-CAM's screened stand-in single point with band energies, 4 runs (5 atoms, 100 k-points): from 44 s (bands at 3 k-points) to 89 s (bands at 8 k-points) on 16 vCPUs (AMD EPYC), summing to 3.9 min.", "Our DFT code, r²SCAN single point, 2 runs (5 atoms): 3 s (64 k-points) and 5 s (338 k-points) on 4 vCPUs (AMD EPYC 9R45).", "Our DFT code, r²SCAN single point with band energies (5 atoms, 169 k-points, bands at 88 k-points): 3 s on 16 vCPUs (Intel Xeon).", "Our DFT code, r²SCAN single point with band energies, 4 runs (5 atoms): from 3 s (121 k-points, bands at 4 k-points) to 5 s (169 k-points, bands at 23 k-points) on 4 vCPUs, summing to 16 s.", "Our DFT code, HSE06 single point with band energies (5 atoms, 100 k-points, bands at 8 k-points): 64 s on 16 vCPUs (AMD EPYC).", "Our DFT code, r²SCAN DFPT permittivity and Born charges with their ground state (5 atoms, 50 k-points): 73 s on 4 vCPUs (AMD EPYC).", "Our DFT code, r²SCAN DFPT Γ-point phonons with their ground state (5 atoms, 50 k-points): 2.5 min on 4 vCPUs (AMD EPYC).", "pydefect, finite-size charge corrections, 31 runs: 2 to 3 s each on 4 vCPUs (AMD EPYC), summing to 82 s.", "Its runs, timed or not, include those on the perfect crystal, and the semilocal search for the defect's structures."]}}